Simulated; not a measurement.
{"formula": "Li2B3O4F3", "space_group": "P2_12_12_1", "property": "relaxed structure and formation energy", "method": {"name": "r²SCAN", "program": "dft", "known_error": "On oxides and halides in our tests, it missed measured formation enthalpies by 0.07 eV per atom and volumes by 1% on average. Its competing phases and elements may have used any of our builds. Put on one zero, their energies agreed within 0.13 meV per atom in nine of ten, but about one magnetic run in fifty ended in another state."}, "notes": ["A learned potential took the relaxation's first steps, and DFT finished it. No distortion of lower symmetry was looked for, except any that an order of spins or orbitals brings, so the crystal may be unstable against one.", "The hull is built from a list of measured and predicted phases of these elements, in the same method. Most of those were relaxed by a learned potential and then loosely by DFT, which in a few left the potential's cell as it was.", "A label such as Li1 counts that element's sites, in the structure's order.", "The formation energy is relative to bcc Li, α-rhombohedral B, O₂ molecules and F₂ molecules.", "Our list of phases has no other structure of this formula, so none was compared.", "The gap in r²SCAN is typically 20 to 30% too narrow, by our tests."], "structure": {"cell": {"a": 4.848, "b": 8.741, "c": 12.287}, "sites": [["Li", "4a", 0.0856, 0.1457, 0.1031], ["Li", "4a", 0.1697, 0.208, 0.5706], ["B", "4a", 0.0181, 0.921, 0.2689], ["B", "4a", 0.0877, 0.1809, 0.3401], ["B", "4a", 0.0934, 0.4684, 0.0381], ["O", "4a", 0.0296, 0.626, 0.0582], ["O", "4a", 0.0441, 0.3662, 0.1293], ["O", "4a", 0.0445, 0.8271, 0.1812], ["O", "4a", 0.0584, 0.0736, 0.2511], ["F", "4a", 0.0651, 0.9163, 0.5537], ["F", "4a", 0.126, 0.5477, 0.5046], ["F", "4a", 0.1208, 0.7915, 0.854]], "relaxed_in": "r²SCAN", "before_relaxation": {"source": "a calculated one from the Materials Project", "space_group": "P2_12_12_1", "cell": {"a": 4.802, "b": 8.74, "c": 12.283}, "sites": [["Li", "4a", 0.0873, 0.1451, 0.1034], ["Li", "4a", 0.1689, 0.2037, 0.5701], ["B", "4a", 0.0193, 0.9215, 0.2692], ["B", "4a", 0.0854, 0.1818, 0.3403], ["B", "4a", 0.0972, 0.469, 0.0382], ["O", "4a", 0.0349, 0.6267, 0.0584], ["O", "4a", 0.042, 0.3664, 0.1287], ["O", "4a", 0.0459, 0.8282, 0.1812], ["O", "4a", 0.0577, 0.0743, 0.2514], ["F", "4a", 0.0605, 0.9191, 0.5558], ["F", "4a", 0.1176, 0.5492, 0.5061], ["F", "4a", 0.1187, 0.7911, 0.8552]]}}, "values": {"formation_energy_eV_per_atom": -2.834, "energy_above_hull_meV_per_atom": 0, "cohesive_energy_eV_per_atom": 5.81, "band_gap_eV": 7.26, "gap_is_direct": false, "least_direct_gap_eV": 7.29, "density_g_per_cm3": 2.13, "volume_Å3_per_atom": 10.85, "magnetic_order": "none", "dimensions_of_bonding": 3, "is_polar": false, "nearest_neighbours_Å": {"B–O": 1.36, "B–F": 1.43, "Li–F": 1.84}, "neighbours": {"Li1": "2 F at 1.88 Å and 2 O at 1.93 and 1.96 Å [LiF₂O₂ tetrahedron, angles 98 to 120°]", "Li2": "2 F at 1.84 and 2.61 Å and 3 O (1 at 1.97, 1 at 1.99 and 1 at 2.06 Å) [1 more F at 2.85 Å]", "B1": "3 O (1 at 1.36 and 2 at 1.37 Å)", "B2": "1 F at 1.44 Å and 3 O at 1.45 Å", "B3": "2 F at 1.43 and 1.44 Å and 2 O at 1.43 and 1.45 Å", "O1": "2 B at 1.43 and 1.45 Å (123° apart) and 2 Li at 1.99 and 2.06 Å", "O2, O3 and O4": "2 B at 1.36 to 1.45 Å (122 to 129° apart) and 1 Li at 1.93 to 1.97 Å", "F1": "1 B at 1.44 Å and 2 Li at 1.88 and 2.61 Å", "F2 and F3": "1 B at 1.43 to 1.44 Å and 1 Li at 1.84 to 1.88 Å"}, "shortest_distances_of_other_pairs_Å": {"Li–B": 2.5, "Li–Li": 3.07}, "lowest_mixture_of_other_formulas": [{"formula": "Li2B6O9F2", "space_group": "Cc", "share_of_atoms": 0.704, "formation_energy_eV_per_atom": -2.683, "structure_is_from": "the Materials Project"}, {"formula": "LiBF4", "space_group": "Cmcm", "share_of_atoms": 0.167, "formation_energy_eV_per_atom": -3.177, "structure_is_from": "our own calculations"}, {"formula": "LiF", "space_group": "Fm-3m", "share_of_atoms": 0.13, "formation_energy_eV_per_atom": -3.171, "structure_is_from": "the Materials Project"}], "energy_above_that_mixture_meV_per_atom": -5}, "notes_on_the_results": {"notes": ["Through its 2 O and 2 F, Li1 shares corners with 1 Li (Li–F–Li 95°) and 6 B. Through its 3 O and 2 F, Li2 shares edges with 2 B, and corners with 3 Li (Li–O/F–Li 95 to 99°) and 4 B. Through its 3 O, B1 shares corners with 3 Li and 3 B (B–O–B 122 to 129°). Through its 3 O and 1 F, B2 shares an edge with 1 Li, and corners with 3 Li and 3 B (B–O–B 122 to 129°). Through its 2 O and 2 F, B3 shares an edge with 1 Li, and corners with 4 Li and 2 B (B–O–B 122 to 123°).", "The LiBF₄ in the mixture lies 5 meV per atom below a measured form, which is in space group P3_121 (COD 1505727).", "The relaxed crystal is itself among the listed phases, one from the Materials Project, and the Materials Project or the COD lists a sample in its space group.", "No moments survive from a start with parallel spins.", "The band gap is indirect, from the zone-boundary point k = (0.5, 0, 0) to Γ. The least direct gap lies at Γ. Here k is in the reciprocal axes of the conventional cell."]}, "run_times": {"relaxation_and_ground_state": ["The learned potential PET-MAD, first guess at the structure, which DFT may not use (48 atoms): 23 s on 4 vCPUs (AMD EPYC).", "r²SCAN single point, 2 runs (48 atoms): 26 s (96 k-points) and 28 s (24 k-points, spin-polarised) on 16 vCPUs (AMD EPYC).", "r²SCAN relaxation (48 atoms, 24 k-points, 6 steps): 26 s on 16 vCPUs (AMD EPYC).", "r²SCAN single point with band energies, 2 runs (48 atoms, 24 k-points): 21 s (bands at 14 k-points) and 33 s (bands at 54 k-points) on 16 vCPUs (AMD EPYC).", "Together these used 37 vCPU-minutes."]}}